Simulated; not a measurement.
{"formula": "Ti8V2Ir", "space_group": "C2/m", "property": "Mössbauer parameters", "of": {"nucleus": "193Ir"}, "method": {"name": "r²SCAN", "program": "dft", "known_error": "These runs use the DFT code's usual PAW data, as the ground state did."}, "notes": ["The hyperfine field rests on the calculated magnetic order, leaves out its orbital and dipolar parts, which can be as large, and isn't given as a value. It has hardly been tested at this nucleus, and may be several times off.", "Spin–orbit coupling is left out, which can move the gradients at and beside Ir. In our tests it moved some heavy elements' by next to nothing, and Bi's in Bi₂Se₃ by over half.", "The gradients are those of the magnetic state, whose order, uneven filling of the orbitals or slight distortion can give a site a gradient or an asymmetry that the structure's symmetry forbids.", "The remaining notes are on the crystal's structure and ground state.", "r²SCAN can give a metal moments that are too large, or that the real one lacks, and can choose the wrong order."], "structure": {"cell": {"a": 15.012, "b": 4.458, "c": 5.336, "beta": 90.86}, "sites": [["Ti", "4i", 0.0859, 0, 0.4263], ["Ti", "4i", 0.1763, 0, 0.9067], ["Ti", "4i", 0.3548, 0, 0.7864], ["Ti", "4i", 0.4551, 0, 0.2657], ["V", "4i", 0.2695, 0, 0.3518], ["Ir", "2a", 0, 0, 0]], "relaxed_in": "r²SCAN", "starting_structure": "a calculated one from the Alexandria database"}, "values": {"sites": {"Ir": {"isomer_shift_mm_per_s": 2.02, "quadrupole_splitting_mm_per_s": 0.39, "Vzz_1e21_V_per_m2": 2.56, "asymmetry": 0.01, "Vzz_axis": "towards a neighbouring Ti", "contact_hyperfine_field_T": null}}}, "ground_state": {"method": "r²SCAN", "program": "dft", "energy_above_hull_meV_per_atom": 13, "magnetic_order": "antiferromagnetic"}, "notes_on_the_results": {"notes": ["The parameters are for atoms at rest. Velocities are for the γ ray of 73 keV. The splitting has the sign of eQVzz, for the ground level's tabulated quadrupole moment Q of +751 mb (Stone, IAEA, INDC(NDS)-0833, 2021).", "At Ir the calculation gives a contact hyperfine field of zero.", "By Löwdin's projections in the DFT code, Ir's d orbitals hold 7.99 electrons, and dxy + dx²−y² − (dxz + dyz)/2 − dz² is +0.04, with z along the axis of Vzz. These counts move charge from anions to cations, so they compare only between sites with like neighbours, and to about 0.03 electron. A positive imbalance makes Vzz more positive, but uneven p orbitals, which aren't counted, often outweigh it.", "The isomer shift is against Ir metal, from the density at the nucleus by a straight line that is fitted to the measured shifts of 7 sites. So few sites make the known error itself unsure, and five of them are complex ions, which we calculated in salts of our own choice."]}, "run_times": {"this_property": ["r²SCAN single point with electric field gradients (22 atoms, 576 k-points, spin-polarised): 6.1 min on 16 vCPUs (Intel Xeon).", "r²SCAN single point with electric field gradients on a coarser k-mesh as a check (22 atoms, 288 k-points, spin-polarised): 3.4 min on 16 vCPUs (Intel Xeon).", "r²SCAN single point (22 atoms, 288 k-points, spin-polarised): 1.7 min on 16 vCPUs (AMD EPYC).", "Together these used 3.0 vCPU-hours."]}}